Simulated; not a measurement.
{"formula": "NiS", "space_group": "P6_3/mmc", "property": "Bader charges", "method": {"name": "r²SCAN, with Bader's analysis of the density", "program": "our DFT code", "known_error": "In our tests on over 100 crystals, our DFT code's and VASP's mean charges of an element differed by 0.01 e in the median, and by about 0.3 e at most, in perchlorates, where our DFT code's match a calculation with all the electrons."}, "notes": ["A Bader charge is not an oxidation state: in a salt it's usually smaller, and in an alloy it also counts how the atoms share the space.", "Our own script averages the atoms' charges, and gives any maximum of the density on a bond between two like atoms of a non-metal or metalloid to those atoms.", "The remaining notes are on the crystal's structure and ground state.", "r²SCAN's large moments can open a gap in a chalcogenide or pnictide of Fe, Co or Ni that is really a metal, as FeSe is, though a real gap may also be over twice as wide.", "r²SCAN can choose the wrong magnetic order, or give one to a crystal that really has none."], "structure": {"cell": {"a": 3.466, "c": 5.395}, "sites": [["Ni", "2a", 0, 0, 0], ["S", "2c", "1/3", "2/3", 0.25]], "relaxed_in": "r²SCAN", "starting_structure": "a measured one from the Crystallography Open Database"}, "values": {"mean_charges_e": {"Ni": 0.81, "S": -0.81}, "mean_basin_volumes_Å3": {"Ni": 9.8, "S": 18.2}}, "ground_state": {"method": "r²SCAN", "program": "our DFT code", "energy_above_hull_meV_per_atom": 0, "magnetic_order": "antiferromagnetic"}, "run_times": {"this_property": ["Our DFT code, r²SCAN single point with Bader charges (4 atoms, 847 k-points, spin-polarised): 21 s on 4 vCPUs (AMD EPYC)."]}}